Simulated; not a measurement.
{"formula": "LaSc2Ge4", "space_group": "Immm", "property": "Bader charges", "method": {"name": "r²SCAN, with Bader's analysis of the density", "program": "our DFT code", "known_error": "In our tests on over 100 crystals, our DFT code's and VASP's mean charges of an element differed by 0.01 e in the median, and by about 0.3 e at most, in perchlorates, where our DFT code's match a calculation with all the electrons."}, "notes": ["Sites are numbered by element in the order of the structure's list, and are given only where an element's atoms differ by 0.05 e or more.", "A Bader charge is not an oxidation state: in a salt it's usually smaller, and in an alloy it also counts how the atoms share the space.", "Our own script averages the atoms' charges, and gives any maximum of the density on a bond between two like atoms of a non-metal or metalloid to those atoms.", "Electrons between the atoms, as in an electride, count as an atom's unless the density has a maximum there."], "values": {"mean_charges_e": {"La": 1.43, "Sc": 1.52, "Ge": -1.12}, "charges_of_unlike_sites_e": {"Ge1": -0.97, "Ge2": -1.27}, "mean_basin_volumes_Å3": {"La": 23.3, "Sc": 12.2, "Ge": 25.8}}, "structure": {"cell": {"a": 3.811, "b": 4.163, "c": 19.043}, "sites": [["La", "2a", 0, 0, 0], ["Sc", "4j", 0.5, 0, 0.185], ["Ge", "4i", 0, 0, 0.4183], ["Ge", "4j", 0.5, 0, 0.3305]], "relaxed_in": "r²SCAN", "starting_structure": "a calculated one from the Alexandria database"}, "ground_state": {"method": "r²SCAN", "program": "our DFT code", "energy_above_hull_meV_per_atom": 50, "magnetic_order": "none"}, "run_times": {"this_property": ["Our DFT code, r²SCAN single point with Bader charges (7 atoms, 640 k-points): 27 s on 4 vCPUs (AMD EPYC)."]}}